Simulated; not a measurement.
{"formula": "Fr3Sb2Br9", "space_group": "P-3m1", "property": "spin–orbit splittings at the band edges", "method": {"name": "r²SCAN with spin–orbit coupling", "program": "dft", "known_error": "In our tests on 11 semiconductors with no atom heavier than tellurium, r²SCAN's split-off energies were typically 5% under the measured ones (in Carrier and Wei, arXiv:cond-mat/0403409), while its gaps are usually too narrow, and its spin splittings have had only one test against measurement (Sakano et al., arXiv:1205.3005)."}, "notes": ["The bands, and so the gap, were made self-consistent with spin–orbit coupling, with no atom moved.", "The crystal has an inversion, which with time reversal keeps every level twofold, so no band's spins are split.", "The remaining notes are on the crystal's structure and ground state.", "Nearly all the compounds of Fr from which the hull is built are copies of like elements' compounds, so a missing competing phase is likelier than usual.", "The gap of a halide in r²SCAN+rVV10 is typically 25 to 35% too narrow, by our tests.", "With spin–orbit coupling a gap in r²SCAN+rVV10 is usually too narrow, so it needn't be nearer the real one than the gap without."], "values": {"r²SCAN_gap_without_the_coupling_eV": 2.07, "r²SCAN_gap_with_the_coupling_eV": 1.93, "valence_top_at": "Γ", "conduction_bottom_at": "A", "valence_spin_splitting_meV": 0, "valence_spin_splitting_coefficient_α_eV_Å": 0, "conduction_spin_splitting_meV": 0, "conduction_spin_splitting_coefficient_α_eV_Å": 0}, "structure": {"cell": {"a": 7.884, "c": 9.717}, "sites": [["Fr", "1a", 0, 0, 0], ["Fr", "2d", "1/3", "2/3", 0.33], ["Sb", "2d", "1/3", "2/3", 0.8099], ["Br", "3e", 0.5, 0, 0], ["Br", "6i", 0.1688, 0.8312, 0.6616]], "relaxed_in": "r²SCAN+rVV10", "starting_structure": "a guess, made by putting other elements into another crystal's structure, with its cell estimated from like compounds, by learned potentials and a fit to DFT's volumes"}, "ground_state": {"method": "r²SCAN+rVV10", "program": "dft", "energy_above_hull_meV_per_atom": 0, "magnetic_order": "none"}, "notes_on_the_results": {"notes": ["Without the coupling, the conduction edge at Γ has three levels within 614 meV. With it, the second pair of levels there lies 626 meV higher than the first, and the third 837 meV higher. The closest fit to one threefold level has a split-off energy of 437 meV. That doesn't count as a value, since levels so far apart may be unrelated, and fit by chance.", "Without the coupling, the valence edge isn't a threefold level that lies clear of the other bands, so it gets no split-off energy."]}, "run_times": {"this_property": ["r²SCAN single point, 2 runs (14 atoms): 15 s (18 k-points) and 31 s (100 k-points) on 4 vCPUs (Intel Xeon).", "r²SCAN single point with band energies (14 atoms, 18 k-points, bands at 44 k-points): 23 s on 16 vCPUs (Intel Xeon).", "r²SCAN single point with band energies, 2 runs (14 atoms, 18 k-points): 25 s (bands at 16 k-points) and 32 s (bands at 12 k-points) on 4 vCPUs (Intel Xeon).", "r²SCAN+SOC single point with band energies (14 atoms, 18 k-points, with a search for the band edges over many further k-points): 22 min on 16 vCPUs (Intel Xeon).", "Together these used 6.2 vCPU-hours."]}}